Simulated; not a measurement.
{"formula": "C18H15Cl3PSb", "space_group": "P-1", "property": "band gap", "method": {"name": "HSE06, without phonons or spin–orbit coupling, but for the values that name the coupling", "program": "dft", "known_error": ""}, "notes": ["HSE06's band edges were sought on its k-mesh, at points where the ground state's bands lie at or near their edges, and where its own levels pointed to a narrower gap. So a place that symmetry doesn't fix is usually taken from those bands, and is only rough.", "The change that spin–orbit coupling makes to the gap is from HSE06 made self-consistent with it.", "Coordinates of k are in the reciprocal axes of the conventional cell."], "values": {"band_gap_eV": 3.7, "gap_type": "indirect", "valence_top_at": "zone-boundary point k = (0.5, 0, −0.5)", "conduction_bottom_at": "zone-boundary point k = (0, 0, 0.5)", "least_direct_gap_eV": 3.76, "least_direct_gap_at": "near k = (0.14, 0.03, −0.4)", "band_gap_with_spin_orbit_eV": 3.66, "least_direct_gap_with_spin_orbit_eV": 3.72}, "structure": {"cell": {"a": 10.47, "b": 10.482, "c": 10.518, "alpha": 92.91, "beta": 115.64, "gamma": 114.56}, "sites": [["C", "2i", 0.0449, 0.1544, 0.1134], ["C", "2i", 0.0949, 0.2076, 0.6358], ["C", "2i", 0.1112, 0.2084, 0.0255], ["C", "2i", 0.146, 0.1684, 0.2591], ["C", "2i", 0.1616, 0.3565, 0.6497], ["C", "2i", 0.1696, 0.5526, 0.2607], ["C", "2i", 0.1897, 0.1398, 0.6597], ["C", "2i", 0.196, 0.6904, 0.2441], ["C", "2i", 0.2282, 0.5329, 0.4], ["C", "2i", 0.2776, 0.2757, 0.0828], ["C", "2i", 0.2795, 0.809, 0.3671], ["C", "2i", 0.3129, 0.2355, 0.3175], ["C", "2i", 0.314, 0.6521, 0.5238], ["C", "2i", 0.3244, 0.4382, 0.6871], ["C", "2i", 0.3381, 0.7905, 0.5071], ["C", "2i", 0.3511, 0.2205, 0.6961], ["C", "2i", 0.3794, 0.2898, 0.2294], ["C", "2i", 0.4189, 0.3699, 0.7101], ["Sb", "2i", 0.4093, 0.7818, 0.9279], ["P", "2i", 0.4068, 0.6316, 0.7052], ["H", "2i", 0.0311, 0.8549, 0.3934], ["H", "2i", 0.0333, 0.1978, 0.9118], ["H", "2i", 0.0852, 0.8983, 0.9321], ["H", "2i", 0.0952, 0.128, 0.3286], ["H", "2i", 0.0873, 0.4088, 0.6318], ["H", "2i", 0.1036, 0.4599, 0.1651], ["H", "2i", 0.1385, 0.0238, 0.6504], ["H", "2i", 0.1528, 0.7056, 0.1352], ["H", "2i", 0.2079, 0.4253, 0.4119], ["H", "2i", 0.3003, 0.9166, 0.3536], ["H", "2i", 0.3276, 0.3191, 0.0134], ["H", "2i", 0.3909, 0.2459, 0.4311], ["H", "2i", 0.4039, 0.883, 0.603], ["H", "2i", 0.4246, 0.1676, 0.7135], ["H", "2i", 0.4552, 0.5678, 0.2608], ["Cl", "2i", 0.1829, 0.7915, 0.7407], ["Cl", "2i", 0.2323, 0.5548, 0.9523], ["Cl", "2i", 0.3953, 0.9666, 0.1217]], "relaxed_in": "r²SCAN+rVV10", "starting_structure": "a measured one from the Crystallography Open Database"}, "ground_state": {"method": "r²SCAN+rVV10", "program": "dft", "energy_above_hull_meV_per_atom": 150, "band_gap_eV": 3.07, "band_gap_with_spin_orbit_eV": 3.03, "magnetic_order": "none"}, "run_times": {"this_property": ["HSE06 single point with band energies, 2 runs (76 atoms, 8 k-points): 54 s (bands at 6 k-points) and 68 s (bands at 3 k-points) on 32 vCPUs (Intel Xeon).", "HSE06+SOC single point with band energies (76 atoms, 8 k-points, bands at 3 k-points): 8.6 min on 32 vCPUs (Intel Xeon).", "Together these used 5.7 vCPU-hours."]}}